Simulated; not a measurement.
{"formula": "Ba2RhPt4Sb3", "space_group": "P-4m2", "property": "magnetocrystalline anisotropy and orbital moments", "method": {"name": "r²SCAN with spin–orbit coupling, in the projected form, by second variation, summed by tetrahedra", "program": "dft", "known_error": "On 20 ferromagnetic metals in our tests, given their measured structures and orders, it had the measured easy direction for 16 and the anisotropy constant within a factor of two for 10, but another order can reverse its sign. r²SCAN has no unique form for spins that can tilt. On 60 random magnets with small cells, in the DFT code but with smearing, older PAW data and coarser k-meshes, the spin–orbit part in its multicollinear form, which we trust less, differed from the projected form's by a median of 21%, and had the other sign for 6. In the projected form, second variation came within 10% of self-consistent runs for 56 of the 58 of those that had both."}, "notes": ["With so heavy an element, second variation can be a third off a self-consistent result.", "The anisotropy is for 0 K, and includes the dipolar energy. We haven't tested the orbital moments against measurements.", "An element's sites are numbered as they come in the structure.", "The remaining notes are on the crystal's structure and ground state.", "The magnetic orders were compared without spin–orbit coupling, which is strong on Rh, and can change which is lowest.", "r²SCAN can give a metal moments that are too large, or that the real one lacks, and can choose the wrong order."], "values": {"anisotropy_constant_MJ_per_m3": -1.04, "anisotropy_energy_meV_per_magnetic_atom": -1.5, "easy_plane_at_right_angles_to": "c", "direction_is_clear_of_the_k_point_error": true, "spin_magnetisation_T": 0.06, "orbital_moments_μB": {"spins along c": {"Rh": 0.116, "Pt3": 0.032, "Sb1": 0.001}, "spins along a": {"Rh": 0.132, "Pt3": 0.034, "Sb1": 0.003}}}, "structure": {"cell": {"a": 4.703, "c": 10.55}, "sites": [["Ba", "2g", 0, 0.5, 0.2456], ["Rh", "1a", 0, 0, 0], ["Pt", "1c", 0.5, 0.5, 0.5], ["Pt", "1d", 0, 0, 0.5], ["Pt", "2g", 0, 0.5, 0.8817], ["Sb", "1b", 0.5, 0.5, 0], ["Sb", "2g", 0, 0.5, 0.6262]], "relaxed_in": "r²SCAN", "starting_structure": "a calculated one from the Alexandria database"}, "ground_state": {"method": "r²SCAN", "program": "dft", "energy_above_hull_meV_per_atom": 95, "magnetic_order": "ferromagnetic"}, "notes_on_the_results": {"notes": ["Spin–orbit coupling is added to the collinear state by second variation. In r²SCAN the spin moments within atomic spheres are Rh 0.86, Pt3 0.15 μB.", "The spins lie in the plane at right angles to c. Along c they cost 1.51 meV per magnetic atom more, so K = −1.04 MJ/m³, to within about 0.13 from the k-points and how they are summed.", "In meV per magnetic atom, the energy along a less that along c is made of −1.14 from spin–orbit coupling in second variation with smearing, −0.37 from removing the smearing and +0.00 from the dipolar fields between the atoms (without a sample's shape). Half the change in each element's spin–orbit energy is Ba −0.05, Rh −0.63, Pt −0.21, Sb +0.15. That splits what two elements cause together equally between them, and would add up to the first part if second order were exact. Here the shares add up to −0.74, which is far from it, so they are at best a rough guide to which element causes the anisotropy.", "Orbital moments are means over a site's atoms, projected on orthogonalised (Löwdin) atomic orbitals, in second variation, and positive where parallel to the atom's spin.", "The anisotropy field 2|K|/M would be 44.8 T, but no field, magnetic hardness or energy product is given as a value where μ₀M is under 0.2 T.", "The dipolar part is summed over the spin density of the run without spin–orbit coupling. It leaves out each atom's field on itself, taking an atom to be all the points that lie nearest to it.", "In its projected form, r²SCAN sees the spin density only along the direction that is being tested, so a tilt of the spins away from that direction has no exchange field.", "The finest k-mesh has 5,832 points. The directions' energies are summed on it by tetrahedra, which have no smearing but converge more slowly with the k-mesh. The density, the spin and orbital moments and the elements' shares have a Gaussian smearing of 0.1 eV. The PAW data and the cutoff, of 627 eV, are the defaults of the DFT code."]}, "run_times": {"this_property": ["r²SCAN single point (10 atoms, 216 k-points, spin-polarised): 80 s on 4 vCPUs (Intel Xeon).", "NumPy and SciPy, dipolar sum over the spin density: 15 s on 4 vCPUs (Intel Xeon).", "r²SCAN single point with force-theorem magnetic anisotropy, continued from the converged state, 2 runs (10 atoms, 216 k-points, spin-polarised): 11 min (1,728-point k-mesh for the non-self-consistent bands) and 18 min (5,832-point k-mesh for the non-self-consistent bands) on 4 vCPUs (Intel Xeon).", "Together these used 2.1 vCPU-hours."]}}